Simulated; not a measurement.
{"conductor": "RuAl (CsCl type)", "grain_boundary": "asymmetric 40.5° boundary (5 -14 3)/(-5 -13 6) (Σ23)", "series": ["Asymmetric high-angle grain boundaries in RuAl (CsCl type)", "The asymmetric 40.5° boundary (5 -14 3)/(-5 -13 6) (Σ23) in cubic conductors"], "method_of_the_energies": "Plane-wave PAW DFT in our DFT code, at 0 K, without vibrations or spin–orbit coupling. The periodic cell has 310 atoms, and two boundaries about 16 Å apart, which an inversion makes alike. r²SCAN relaxed its atoms (to 0.015 eV/Å, on a coarser mesh, and without the program's test for saddles) and its third vector. The energies are single points on a mesh of 16 k-points in the whole zone, in a single layer along the normal, with a Gaussian smearing of 0.15 eV extrapolated to none, and with the search for lower electronic states on. Those in PBEsol and RPBE are on r²SCAN's structures, scaled evenly to each method's own bulk volume. The plane waves fade out smoothly around 450 eV in r²SCAN, 450 eV in PBEsol and 450 eV in RPBE. The boundary's energy is the excess over the perfect crystal, on the same k-points in the plane, so that much of their error cancels.", "method_of_the_resistance": "Landauer transmission at zero bias between two semi-infinite perfect crystals, from plane-wave PAW DFT in our DFT code, in r²SCAN, PBEsol and LAK (the meta-GGA of Lebeda, Aschebrock and Kümmel), all on one structure. The junction's potential comes from a slab of 460 atoms, with about 15 Å or more of each crystal, k-points that span 38 Å or more, a Gaussian smearing of 0.1 eV and no search for lower electronic states. Each crystal's potential comes from a bulk run of its own. The plane waves fade out smoothly around 450 eV in r²SCAN, 360 eV in PBEsol and 570 eV in LAK. The conductance per area, G, is averaged over the electrons' energies at 300 K, with the atoms at rest, and is summed over 42 inequivalent k-points in r²SCAN, on a fixed mesh of 10×8. With G₁ and G₂ the perfect crystals' ballistic conductances, the specific resistance is 1/G − (1/G₁ + 1/G₂)/2, a formula that takes the arriving electrons' directions to be randomised. 1 fΩ m² is 10⁻¹⁵ Ω m². The junction is one boundary of the periodic cell, cut midway to the next on each side, and not relaxed again. The program's second, refined self-consistent run was left out.", "structure_found_by": "Learned potentials only proposed the structures. 4 independent searches, and one more from their best, made 8,795 trials on the learned NEP89 and PET-MAD-XS, many with annealing, that varied the grains' slide and the boundary's number of atoms, and exchanged unlike atoms, at the crystal's own composition. The learned PET-MAD ranked the best, and another learned potential annealed the lowest again. r²SCAN relaxed 12 candidates, and this is the lowest that ended soundly, as the relaxation's mesh ranked them. No larger repeat was tried, and the search kept the boundary to a layer about 10 Å thick.", "tests": "These tests began from our usual meshes, which have a single layer of k-points along the normal. We tested one randomly drawn high-angle boundary in each of nine conductors, in r²SCAN. Grains about 1.7 times as thick changed the energy by at most 3%. Outside MoSi2, they changed the resistance by 4% in Cu and by under 2% in the rest. In six, 18 Å of each crystal in place of 11, and a finer sum over k-points, each changed the resistance by under 1%. MoSi2's changed by 7% with a longer slab and by 2% with a finer sum. Searches twice as long, from other seeds, changed the energy by at most 1.9% for eight boundaries in elemental metals and eight in compounds, but two of their resistances by 5 and 9%. For one boundary each in CoAl, RhAl, IrAl, NiSi and NiSi2, 22 Å of each crystal in place of 15 changed the resistance by at most 0.4%, though a crystal's potential had strayed by up to 0.5 eV. On 15 ordered grain boundaries in 11 conductors, 25 Å of each crystal in the slab changed the resistance by at most 0.5%. As a second code, SIESTA with TBtrans repeated 21 of our smaller general boundaries and faults in PBEsol, on the same structures and by the same formula. Of those, 9 had guests, and all were drawn at random. Our DFT code's whole resistance differed from SIESTA's by a median 0.9%, and by at most 19%.", "lab_check": "We found no usable measurement of the resistance of a boundary or fault in such a compound. On elemental metals' clean boundaries this method missed its lab check, as in earlier studies, since real polycrystals resisted up to several times as much. These energies haven't been compared with measurements.", "geometry": {"chosen": "At random, from the boundaries with unlike planes on the two sides that fit a small periodic cell, are turned by over 15° and lie over 10° from a symmetric one, leaving out those near Σ3 to Σ11. It stands for a general boundary, but isn't a draw from a real film's.", "lower grain": {"plane": "(5 -14 3)", "along_x": "[-1 -1 -3]"}, "upper grain": {"plane": "(-5 -13 6)", "along_x": "[-1 -1 -3]"}, "disorientation_deg": 40.5, "that_smallest_equivalent_rotation's_axis_from_the_boundary's_normal_deg": 90, "sigma": 23, "largest_strain_of_either_grain_in_the_plane_percent": 0.0, "r²SCAN_lattice_constants_A": [2.983, 2.983, 2.983]}, "doubts": ["Some of these results are doubtful; see the notes after them."], "energy_J_m2": {"r²SCAN": 1.68, "PBEsol": 1.68, "RPBE": 1.5}, "resistance": {"r²SCAN": {"specific_resistance_fOhm_m2": 1.39, "conductance_per_fOhm_m2": 0.4672, "perfect_crystal's_ballistic_conductance_per_fOhm_m2": {"lower grain": 1.32, "upper grain": 1.36}, "percent_of_channels_reflected": {"lower grain": 64.7, "upper grain": 65.5}, "percent_that_must_reflect_for_want_of_a_channel_at_the_same_wavevector_of_this_cell": {"lower grain": 2.0, "upper grain": 4.0}, "change_in_the_resistance_on_every_other_k_point_percent": 0.4}, "PBEsol": {"specific_resistance_fOhm_m2": 1.32, "conductance_per_fOhm_m2": 0.4844, "perfect_crystal's_ballistic_conductance_per_fOhm_m2": {"lower grain": 1.33, "upper grain": 1.36}, "percent_of_channels_reflected": {"lower grain": 63.5, "upper grain": 64.3}, "percent_that_must_reflect_for_want_of_a_channel_at_the_same_wavevector_of_this_cell": {"lower grain": 2.0, "upper grain": 4.0}, "change_in_the_resistance_on_every_other_k_point_percent": 0.3}, "LAK": {"specific_resistance_fOhm_m2": 1.49, "conductance_per_fOhm_m2": 0.4458, "perfect_crystal's_ballistic_conductance_per_fOhm_m2": {"lower grain": 1.32, "upper grain": 1.35}, "percent_of_channels_reflected": {"lower grain": 66.2, "upper grain": 67.0}, "percent_that_must_reflect_for_want_of_a_channel_at_the_same_wavevector_of_this_cell": {"lower grain": 1.0, "upper grain": 4.0}, "change_in_the_resistance_on_every_other_k_point_percent": 0.1}}, "its_range_across_methods_as_percent_of_their_mean": 12.5, "resistivity_that_one_such_boundary_across_a_line_every_10_nm_would_add_uOhm_cm": {"r²SCAN": 13.9, "PBEsol": 13.2, "LAK": 14.9}, "resistance_over_that_of_a_wall_that_scatters_every_electron_at_random": {"r²SCAN": 1.9, "PBEsol": 1.8, "LAK": 2.0}, "copper_by_the_same_methods": {"of": "the same boundary", "specific_resistance_fOhm_m2": {"r²SCAN": 0.198, "PBEsol": 0.197, "LAK": 0.201}, "this_one's_over_that": {"r²SCAN": 7.0, "PBEsol": 6.7, "LAK": 7.4}}, "another_form_of_this_boundary": {"about": "In r²SCAN, the highest form on which one of the searches ended, as the relaxation's mesh ranked them.", "energy_J_m2": 1.7, "specific_resistance_fOhm_m2": 1.32}, "the_boundary": {"about": "In r²SCAN, against the perfect crystal with as many atoms. An atom is disturbed if its dozen or so nearest neighbours lie, as a root mean square, over 0.26 Å from their places on either side, where one of the wrong element counts as missing.", "repeat's_area_A2": 134.9, "excess_volume_A3_per_A2": 0.3, "disturbed_atoms_per_nm2": 41.5, "thickness_of_their_layer_A": 6.7, "change_in_pairs_within_2.78_A_per_nm2": {"Al–Al": 12.6, "Al–Ru": -37.0, "Ru–Ru": 11.9}, "shortest_distances_A": {"Al–Al": {"here": 2.53, "in_the_bulk": 2.98}, "Al–Ru": {"here": 2.35, "in_the_bulk": 2.58}, "Ru–Ru": {"here": 2.32, "in_the_bulk": 2.98}}, "roomiest_hole's_distance_to_its_atoms_A": {"here": 2.18, "in_the_bulk": 1.67}}, "structure": {"repeat_in_the_plane_A": [[9.8936, 0.0, 0.0], [0.8994, 13.6404, 0.0]], "lower_crystal": {"fills_the_heights_below_A": -0.098, "vectors_A": [[9.8936, 0.0, 0.0], [0.8994, 13.6404, 0.0], [-4.4971, -4.9224, 0.1967]], "atoms_A": [["Ru", 2.249, -1.127, 0.59], ["Al", 0.0, 0.0, 0.0]]}, "atoms_between_A": [["Al", 0.0, 0.0, 0.0], ["Ru", 4.947, 0.0, 0.0], ["Al", 6.299, 8.718, 0.187], ["Ru", 1.35, 8.715, 0.188], ["Al", 1.779, 3.796, 0.416], ["Ru", 6.74, 3.786, 0.418], ["Ru", 3.151, 12.508, 0.574], ["Al", 8.102, 12.524, 0.594], ["Al", 3.608, 7.585, 0.759], ["Ru", 8.553, 7.596, 0.785], ["Ru", 4.032, 2.66, 0.986], ["Al", 9.002, 2.681, 0.995], ["Ru", 10.349, 11.389, 1.175], ["Al", 5.4, 11.388, 1.184], ["Al", 0.902, 6.452, 1.379], ["Ru", 5.848, 6.461, 1.385], ["Ru", 1.344, 1.545, 1.584], ["Al", 6.284, 1.544, 1.605], ["Al", 2.709, 10.256, 1.745], ["Ru", 7.657, 10.264, 1.745], ["Al", 8.112, 5.333, 1.969], ["Ru", 3.146, 5.327, 1.974], ["Al", 3.597, 0.406, 2.162], ["Ru", 8.55, 0.43, 2.164], ["Ru", 4.953, 9.125, 2.338], ["Al", 9.906, 9.13, 2.362], ["Al", 5.381, 4.177, 2.551], ["Ru", 0.447, 4.206, 2.611], ["Al", 1.81, 12.942, 2.748], ["Ru", 6.745, 12.938, 2.761], ["Ru", 2.287, 7.994, 2.905], ["Al", 7.225, 8.014, 2.924], ["Ru", 7.66, 3.083, 3.172], ["Al", 2.676, 3.092, 3.179], ["Al", 8.99, 11.803, 3.322], ["Ru", 4.032, 11.794, 3.341], ["Al", 4.486, 6.857, 3.542], ["Ru", 9.471, 6.862, 3.545], ["Al", 9.87, 1.987, 3.781], ["Ru", 4.917, 1.948, 3.795], ["Al", 6.301, 10.678, 3.904], ["Ru", 1.38, 10.697, 3.914], ["Ru", 6.716, 5.726, 4.083], ["Al", 1.788, 5.755, 4.16], ["Ru", 2.257, 0.847, 4.325], ["Al", 7.211, 0.854, 4.328], ["Al", 3.573, 9.565, 4.515], ["Ru", 8.582, 9.552, 4.568], ["Ru", 4.056, 4.583, 4.742], ["Al", 8.967, 4.646, 4.797], ["Ru", 10.306, 13.386, 4.889], ["Al", 5.307, 13.281, 4.905], ["Al", 0.994, 8.421, 4.959], ["Ru", 5.843, 8.437, 5.045], ["Al", 6.339, 3.506, 5.266], ["Ru", 1.292, 3.525, 5.422], ["Al", 8.01, 7.257, 5.499], ["Ru", 7.622, 12.225, 5.513], ["Al", 2.659, 12.23, 5.567], ["Ru", 3.133, 7.336, 5.718], ["Al", 9.97, 11.233, 5.918], ["Al", 3.459, 2.386, 6.059], ["Ru", 4.905, 11.074, 6.096], ["Ru", 8.469, 2.389, 6.197], ["Al", 5.357, 6.24, 6.271], ["Al", 0.842, 1.187, 6.288], ["Ru", 5.688, 1.242, 6.379], ["Ru", 10.232, 6.321, 6.527], ["Al", 7.088, 10.02, 6.625], ["Al", 2.69, 5.16, 6.703], ["Ru", 7.537, 5.174, 6.909], ["Ru", 2.088, 9.984, 6.923], ["Al", 9.399, 8.841, 7.021], ["Al", 7.987, 0.072, 7.065], ["Al", 4.538, 8.8, 7.103], ["Ru", 3.001, 0.098, 7.261], ["Ru", 5.08, 3.906, 7.452], ["Al", 9.908, 4.033, 7.498], ["Al", 6.21, 12.66, 7.565], ["Ru", 6.948, 7.737, 7.796], ["Al", 2.04, 7.56, 7.877], ["Ru", 1.22, 12.853, 7.892], ["Ru", 9.073, 11.052, 8.15], ["Al", 3.964, 11.294, 8.279], ["Ru", 1.16, 1.884, 8.567], ["Ru", 6.129, 1.713, 8.607], ["Ru", 4.078, 6.287, 8.674], ["Ru", 7.513, 3.762, 8.822], ["Al", 8.843, 6.255, 8.879], ["Al", 2.779, 3.894, 8.894], ["Ru", 6.449, 10.607, 9.088], ["Ru", 10.13, 8.448, 9.218], ["Al", 1.548, 10.611, 9.355], ["Ru", 8.543, 1.306, 9.382], ["Al", 5.27, 8.419, 9.499], ["Al", 3.553, 1.376, 9.562], ["Al", 7.95, 12.819, 9.637], ["Ru", 2.937, 12.957, 9.707], ["Ru", 1.285, 5.757, 9.802], ["Ru", 4.98, 3.552, 9.994], ["Al", 6.219, 5.807, 10.04], ["Al", 9.816, 3.552, 10.094], ["Ru", 7.554, 7.948, 10.384], ["Al", 2.563, 7.925, 10.429], ["Ru", 3.828, 10.202, 10.53], ["Al", 8.8, 10.197, 10.552], ["Ru", 10.225, 12.397, 10.582], ["Al", 5.308, 12.286, 10.673], ["Ru", 5.721, 0.899, 10.941], ["Al", 0.725, 0.976, 10.996], ["Ru", 2.199, 3.071, 11.102], ["Ru", 8.398, 5.254, 11.221], ["Al", 7.123, 3.023, 11.256], ["Al", 3.445, 5.295, 11.259], ["Al", 9.789, 7.398, 11.529], ["Ru", 4.796, 7.423, 11.576], ["Ru", 1.181, 9.655, 11.684], ["Al", 6.146, 9.687, 11.691], ["Ru", 7.491, 11.875, 11.893], ["Ru", 3.065, 0.385, 11.984], ["Al", 2.498, 11.821, 11.995], ["Al", 7.993, 0.399, 12.069], ["Ru", 9.329, 2.608, 12.344], ["Al", 4.379, 2.591, 12.366], ["Al", 0.778, 4.815, 12.4], ["Ru", 5.695, 4.799, 12.464], ["Ru", 2.11, 6.95, 12.69], ["Al", 7.075, 6.956, 12.705], ["Ru", 8.395, 9.182, 12.876], ["Al", 3.417, 9.174, 12.899], ["Al", 9.757, 11.383, 13.034], ["Ru", 4.796, 11.355, 13.066], ["Ru", 1.2, 13.569, 13.275], ["Al", 6.136, 13.535, 13.33], ["Al", 1.707, 2.086, 13.47], ["Ru", 6.618, 2.077, 13.512], ["Al", 7.932, 4.329, 13.653], ["Ru", 2.999, 4.31, 13.655], ["Ru", 9.309, 6.48, 13.862], ["Al", 4.348, 6.477, 13.924], ["Al", 0.751, 8.687, 14.035], ["Ru", 5.696, 8.689, 14.041], ["Al", 7.041, 10.885, 14.267], ["Ru", 2.083, 10.884, 14.306], ["Al", 3.463, 13.094, 14.406], ["Ru", 8.406, 13.071, 14.45], ["Ru", 3.917, 1.628, 14.684], ["Al", 8.864, 1.616, 14.69], ["Ru", 0.309, 3.832, 14.803], ["Al", 5.247, 3.842, 14.841], ["Ru", 6.609, 6.02, 15.063], ["Al", 1.661, 6.008, 15.064], ["Al", 7.945, 8.232, 15.218], ["Ru", 2.981, 8.214, 15.248], ["Ru", 9.32, 10.422, 15.421], ["Al", 4.362, 10.388, 15.43]], "upper_crystal": {"fills_the_heights_above_A": 15.54, "vectors_A": [[-9.8936, 0.0, 0.0], [-0.8994, -13.6404, 0.0], [-3.5977, 2.1943, 0.1967]], "atoms_A": [["Ru", 6.605, 9.937, 16.622], ["Al", 4.357, 10.411, 15.442]]}}, "notes_on_the_results": {"doubts": ["In r²SCAN another form, within 0.02 J/m² of this one, resists 5% less."]}, "run_times": ["r²SCAN relaxation of the bulk, in our DFT code (2 atoms): 8 s on 16 vCPUs (AMD EPYC).", "search for the boundary's low forms, on the learned potentials NEP89, PET-MAD-XS and PET-MAD, 5 runs: 7,598 to 7,666 s each on 32 vCPUs (AMD EPYC).", "anneals by molecular dynamics, and relaxations with a learned potential, and not DFT, 3 runs (302 to 310 atoms): 641 to 1,076 s each on one shared H100.", "r²SCAN relaxation of a form of the boundary, in our DFT code, 12 runs (302 to 330 atoms): 16 to 31 s each on one H100.", "r²SCAN single points of the grains' perfect crystals, in our DFT code, 2 runs (2 atoms): 7 to 17 s each on one H100.", "r²SCAN single point of the bicrystal, in our DFT code, 2 runs (310 atoms): 200 to 250 s each on one H100.", "PBEsol relaxation of the bulk, in our DFT code (2 atoms): 6 s on 16 vCPUs (AMD EPYC).", "PBEsol single point of the bicrystal, in our DFT code (310 atoms): 67 s on one H100.", "PBEsol single points of the grains' perfect crystals, in our DFT code (2 atoms): 17 s on one H100.", "RPBE relaxation of the bulk, in our DFT code (2 atoms): 6 s on 16 vCPUs (AMD EPYC).", "RPBE single point of the bicrystal, in our DFT code (310 atoms): 63 s on one H100.", "RPBE single points of the grains' perfect crystals, in our DFT code (2 atoms): 13 s on one H100.", "r²SCAN transmission in our DFT code, 2 runs (460 atoms): 339 to 346 s each on one H100.", "PBEsol transmission in our DFT code (460 atoms): 267 s on one H100.", "LAK transmission in our DFT code (460 atoms): 840 s on one H100."]}